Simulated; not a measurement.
{"fragment": "TaBr2", "formula": "TaBr2", "face": "ε-TaN(10-11)", "about": "Part of a network of reactions for the thermal atomic layer deposition of TaN on itself. The slab was cut from the crystal at rev-vdW-DF2's lattice (a = 5.210, c = 2.913 Å), and is 9.2 Å thick, with its lowest 58% of atoms held and N outermost. In rev-vdW-DF2 it had the lowest surface energy of 12 endings with the film's own formula, of 4 low-index faces that aren't polar, each in its smallest cell. In rev-vdW-DF2's tests of this slab with Cl, CO and an adatom, a finer k-mesh than the energies' moved an energy of adsorption by up to 0.02 eV (0.7%), a wider cell (where the site was the same) by 0.006 eV (0.3%), and more held layers by 0.03 eV (1.1%), where the percentages are of those energies' mean size. Vibrations are taken on a rigid slab, so by the reduced mass the stretch of a bond to one of its N, other than H's, can be a quarter or more too low. The film is taken to be this form of the crystal, though it may grow in another, or be amorphous.", "method": "Plane-wave PAW DFT. rev-vdW-DF2 made the structures and vibrations, from starts that learned potentials proposed, and r²SCAN+rVV10, optB88-vdW and RPBE are single points on those structures. optB88-vdW is close kin to rev-vdW-DF2, so their agreement shows little, and RPBE has no dispersion, so it binds large fragments too weakly. A star marks what is adsorbed. Each fragment is alone in its cell on a clean face, where a film that grows is crowded and rough. Energies are electronic, with no zero-point energy unless they say so. The slab is Ta48N48, with its lowest 56 atoms held, in a cell of 1.12 nm² by 25 Å, with a dipole correction. Its k-mesh is 2×2 shifted for structures and 3×3 shifted for energies, which are extrapolated from a Gaussian smearing of 0.2 eV. Each energy had a search for lower electronic states. rev-vdW-DF2's also tested for a magnet, and the other methods have spin only where it found one. Free molecules and solids were relaxed in rev-vdW-DF2 too, in cells and meshes of their own, and each method has one cutoff for them and the slab. Atoms count as bonded within 1.22 times the sum of their covalent radii plus 0.1 Å, and hollows of different stacking aren't told apart. Wavenumbers are with the slab held still, so by the reduced mass the stretch of a bond to one of its atoms is too low, by up to about half where that atom is much the lighter.", "search": "The learned potential PET-MAD relaxed 112 starts, which were made by docking it at random sites. It then tried 64 changes to the lowest. Another learned potential relaxed 144 more starts. DFT relaxed 5 of the proposed structures.", "known_errors": ["Against 9 binding energies of H, O and small molecules on Ru, Rh and Ir, derived from measurements, the mean absolute error was 0.33 eV (29% of the mean size) in rev-vdW-DF2, 0.49 (43%) in r²SCAN+rVV10, 0.33 (29%) in optB88-vdW and 0.29 (25%) in RPBE. In rev-vdW-DF2, all of them were too strong. RPBE's error is mostly that of NH₃ and two alkanes, which it binds too weakly or not at all. In rev-vdW-DF2, 7 differences between them of over 0.2 eV (0.61 on average) were 25% off, and 100% had the right sign. So rev-vdW-DF2 missed our pass mark (0.2 eV and 25%, with differences under 50% off and 85% right in sign). Trends between faces are barely tested. No measured case had a halogen, a precursor or a large ligand, or was on Mo or a compound.", "In all 26 whole reactions that were checked against tabulated enthalpies (of metal halides, carbonyls and RuO₄), all four methods put the way from the gaseous precursor to the film too far uphill, by a mean 1.6 to 1.9 eV a molecule (47% to 57% of the mean size). Their spread doesn't show this error, and how it's shared among the steps is unknown.", "A random 75 early fragments were searched again, about three times as hard and from another seed. In rev-vdW-DF2 that found a state over 0.1 eV lower (3% of a mean formation energy) in 6 of them, by at most 0.8 eV. The larger ones among them had had about 50 to 65 starts on PET-MAD, where later ones have 112."], "first_starts_that_became_something_else_on_PET-MAD": {"TaBr* + Br*": 9}, "formation_energy_eV": {"reaction": "Ta(solid) + 2 HBr(g) → TaBr2* + H2(g)", "rev-vdW-DF2": -3.65, "r²SCAN+rVV10": -3.93, "optB88-vdW": -3.83, "RPBE": -2.89, "range": "1.04 eV, 29% of their mean size (0.28 eV without RPBE)", "signs": "agree"}, "in_rev-vdW-DF2": {"bonded": "Ta to 2 N and 4 Ta; Br to 1 Ta", "bonds_to_the_slab_Å": {"Ta1–N(s)": [1.95, 2.12], "Ta1–Ta(s)": [2.75, 3.16, 3.17, 3.44], "Br3–Ta(s)": [2.66]}, "own_bonds_Å": {"Ta1–Br2": 2.48, "Ta1–Br3": 2.62}, "bader_charge_e": 0.41, "bader_charges_e": {"Ta1": 1.53, "Br2": -0.56, "Br3": -0.56}, "work_function_eV": {"clean": 4.28, "with_it": 4.76}, "d_band_centre_of_the_bonded_atoms_when_clean_eV": 0.95, "largest_move_of_a_slab_atom_Å": 0.14, "wavenumbers_cm-1": "24 32 47 83 131 141 154 209 244", "poses_and_their_eV_above_it_on_the_structures_mesh": [["Ta to 2 N and 4 Ta; Br to 1 Ta", 0.0], ["Ta to 1 N and 4 Ta; Br to 1 Ta (×2)", 0.1], ["Ta to 2 N and 3 Ta; Br to 2 Ta", 0.17]], "structure_Å": "Ta1 0.00 0.00 1.06; Br2 -1.16 0.07 3.25; Br3 2.29 0.73 2.10; Ta(s) -1.40 0.17 -1.29; Ta(s) 0.60 -2.46 -0.85; Ta(s) 0.56 2.78 -0.88; N(s) 0.67 0.74 -0.81; Ta(s) 2.77 0.12 -0.45; N(s) -0.95 -1.43 0.13"}, "run_times": ["a search for a fragment's poses with the learned potential PET-MAD (99 atoms): 523 s on 16 vCPUs (Intel Xeon).", "relaxations with a learned potential, and not DFT (99 atoms): 22 s on one shared H100.", "rev-vdW-DF2 relaxation of a slab, 6 runs (96 to 99 atoms): 72 to 550 s each on 16 vCPUs (AMD EPYC, Intel Xeon).", "rev-vdW-DF2 single point on a slab, with a search for lower electronic states, 3 runs (96 to 99 atoms): 51 to 1,028 s each on 16 vCPUs (AMD EPYC, Intel Xeon).", "r²SCAN+rVV10 single point on a slab, with a search for lower electronic states, 2 runs (96 to 99 atoms): 268 to 514 s each on 16 vCPUs (AMD EPYC, Intel Xeon).", "optB88-vdW single point on a slab, with a search for lower electronic states, 2 runs (96 to 99 atoms): 78 to 102 s each on 16 vCPUs (AMD EPYC).", "RPBE single point on a slab, with a search for lower electronic states, 2 runs (96 to 99 atoms): 67 to 153 s each on 16 vCPUs (AMD EPYC, Intel Xeon).", "rev-vdW-DF2 force constants of an adsorbate by finite differences in the DFT code (99 atoms): 609 s on 16 vCPUs (Intel Xeon)."]}